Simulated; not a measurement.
{"material": "α-FeSi₂ on InGaP₂(110)", "family": "semiconductors under one contact", "design": {"semiconductor": "InGaP2", "face": "(110)", "contact": "alpha-FeSi2"}, "name": "α-FeSi₂ on InGaP₂(110)", "semiconductor": "InGaP2", "semiconductor_face": "(110)", "contact": "alpha-FeSi2", "contact_structure": "tetragonal", "contact_space_group": "P4/mmm", "spin": "none, so any magnetic order is left out", "terminating_element": null, "segregated_element": null, "method": "Periodic cells of alternating semiconductor and contact, each with two interfaces and its own orientation of the contact, which takes the strain. The learned potential PET-MAD chose each cell's endings and arrangement. Our DFT code then relaxed all but the semiconductor's middle in r²SCAN (PAW, 480 eV). A barrier joins r²SCAN's Fermi level to the bulk's HSE06 band edges through the electrostatic potential in that middle, with spin–orbit coupling in the valence edge. It and the interface energy are means of the cell's two interfaces. The interface energy is against the bulk semiconductor and the strained contact, whose strain energy is the learned potential's, at the chemical potentials given, which are in the middle of any range that is left free, and against the pure element for any added atoms. That with no reservoir has each cell at the potentials that favour it least, of those that the two crystals allow with the difference between the two mixed elements held as given. A relaxation has settled once its forces are under 0.12 eV/Å and the next step promises under 0.03 eV, or once they are under 0.35 eV/Å and two steps have gained under 0.03 eV.", "check_against_measurements": {"summary": "The calculated electron barriers were compared with 84 published values, for cleanly laid metals and a few silicides on 16 semiconductors, and their difference between two semiconductors under one contact was 0.42 eV off (root mean square), or 0.38 eV without two partly finished cases. Diamond, SiC, GaN and ZnO were then set aside, as their barriers had been 0.6 to 1.2 eV off in separate checks of changing the contact, and on the other eleven it was 0.30 eV off, against 0.58 eV for predicting none, with barriers that were 0.16 eV too low on average, and nearly 0.4 eV on ZnS, ZnTe and CdTe. The difference between two contacts on one III–V crystal was worse than predicting none, and so was that between two nitrides or other such compounds on Si or Ge. On Ge, counting a later comparison, six of the seven contacts that were calculated under 0.35 eV measure 0.49 to 0.60. The ordered alloys, InAs, GaSb, AlSb, AlP, BP, BAs, BeTe, CdSe, the polar faces of CdS, compound contacts on any of these but Si and Ge, hole barriers, interface energies and the effect of changing the face are unchecked.", "properties": {"electron barrier": {"bar": "missed, with an error in a change of 0.42 eV, against a bar of 0.40 and 1.50 for predicting no change, once two partly finished cases are counted", "least_change_taken_as_resolved": "0.45 eV"}}, "failed": {"a barrier's change between two contacts on one III–V crystal": "an error in a change of 0.22 eV, against a bar of 0.40 and 0.17 for predicting no change", "a barrier's change between two nitrides or other such compounds on Si or Ge": "an error in a change of 0.36 eV, against a bar of 0.40 and 0.26 for predicting no change"}}, "notes": ["every interface is clean and at 0 K; the search lets the outer 3 to 4 Å of each crystal mix, which for a reactive metal can take up most or all of the contact, as that may be only 11 Å thick", "the search is short and can miss the lowest arrangement, and the barriers have no image lowering or band bending", "the k-mesh is shifted to leave out the zone's centre, so states at a band's very edge aren't sampled; a negative barrier means that the Fermi level lies in the band, and its size is rough", "VASP supplied the band edges' small steps from the k-mesh to the true extrema, and the spin–orbit shift", "the two mixed elements' chemical potentials differ as the energies of formation of InP and GaP do, or as nearly as the contact allows", "InGaP₂ is an ordered crystal, which stands for the alloy with equal parts"], "caution": "Some of these results are doubtful; see the notes after them.", "electron_barrier_eV": 0.93, "hole_barrier_eV": 0.8, "hse06_band_gap_eV": 1.73, "interface_energy_J_per_m2": 1.6, "interface_energy_with_no_reservoir_J_per_m2": 2.06, "values_are": "means over the cells", "cells_without_a_result": 0, "barrier_standard_error_eV": 0.08, "barrier_standard_error_is": "from these cells' scatter", "chemical_potentials_against_the_elements_eV": {"In": -0.35, "Ga": -0.64, "P": -0.35, "Fe": -0.32, "Si": -0.16}, "cells": [{"contact_face": "(101)", "contact_strains_percent": [-0.6, -0.9], "area_angstrom2": 45.7, "formula": "Fe18Ga12In11P26Si30", "electron_barrier_eV": 1.14, "hole_barrier_eV": 0.6, "interface_energy_J_per_m2": 1.53, "rough_electron_barriers_at_the_semiconductors_upper_and_lower_faces_from_the_field_in_its_middle_eV": [0.95, 1.32], "k_mesh": [6, 4, 1], "largest_force_eV_per_angstrom": 0.082, "relaxation_settled": true, "thickest_mixed_layer_angstrom": 0.0, "contact_atoms": 48, "contact_atoms_over_3.6_angstrom_from_the_semiconductors": 25, "structure_from_the_learned_potential": {"lattice_angstrom": [[0.0, 5.714, 0.0], [-8.004, 0.0, 0.0], [2.65, 0.227, 36.613]], "species": ["Si", "Si", "Si", "Fe", "Fe", "Fe", "Si", "Si", "Si", "Si", "Si", "Si", "Fe", "Fe", "Fe", "P", "P", "P", "P", "Ga", "Ga", "In", "In", "P", "P", "Ga", "P", "Ga", "P", "P", "In", "P", "In", "Ga", "P", "Ga", "P", "P", "In", "P", "In", "Ga", "P", "Ga", "P", "P", "In", "P", "In", "Ga", "P", "Ga", "P", "P", "P", "In", "In", "Ga", "Ga", "P", "P", "In", "P", "P", "Fe", "Fe", "Fe", "Si", "Si", "Si", "Si", "Si", "Si", "Fe", "Fe", "Fe", "Si", "Si", "Si", "Si", "Si", "Si", "Fe", "Fe", "Fe", "Si", "Si", "Si", "Si", "Si", "Si", "Fe", "Fe", "Fe", "Si", "Si", "Si"], "cartesian_positions_angstrom": [[-0.036, 4.494, -15.223], [-5.365, 4.474, -15.219], [-2.707, 4.476, -15.217], [-4.036, 2.623, -14.753], [-6.706, 2.695, -14.704], [-1.37, 2.695, -14.704], [-0.035, 0.846, -14.132], [-5.402, 0.794, -14.088], [-2.672, 0.794, -14.08], [-5.303, 3.147, -12.784], [-2.772, 3.134, -12.777], [-0.036, 3.257, -12.76], [-4.045, 1.245, -12.43], [-6.708, 1.468, -12.358], [-1.359, 1.467, -12.353], [-4.028, 4.799, -11.941], [-0.031, 5.366, -11.932], [-6.053, 1.292, -10.17], [-1.941, 1.286, -10.152], [-3.995, 5.775, -9.802], [-7.998, 5.712, -9.623], [-5.974, 2.804, -8.119], [-2.028, 2.809, -8.115], [-4.003, 4.384, -7.936], [-7.999, 4.272, -7.84], [-4.002, 0.0, -6.003], [-6.003, 1.308, -6.003], [0.0, 0.0, -6.003], [-2.001, 1.308, -6.003], [-4.002, 4.406, -4.002], [-6.003, 2.857, -4.002], [0.0, 4.406, -4.002], [-2.001, 2.857, -4.002], [-4.002, 0.0, -2.001], [-6.003, 1.308, -2.001], [0.0, 0.0, -2.001], [-2.001, 1.308, -2.001], [-4.002, 4.406, 0.0], [-6.003, 2.857, 0.0], [0.0, 4.406, 0.0], [-2.001, 2.857, 0.0], [-4.002, 0.0, 2.001], [-6.003, 1.308, 2.001], [0.0, 0.0, 2.001], [-2.001, 1.308, 2.001], [-4.002, 4.406, 4.002], [-6.003, 2.857, 4.002], [0.0, 4.406, 4.002], [-2.001, 2.857, 4.002], [-4.002, 0.0, 6.003], [-6.003, 1.308, 6.003], [0.0, 0.0, 6.003], [-2.001, 1.308, 6.003], [-0.003, 4.312, 7.861], [-4.012, 4.391, 7.98], [-2.045, 2.801, 8.099], [-5.973, 2.792, 8.11], [-0.007, 5.841, 9.599], [-3.99, 5.595, 10.0], [-1.946, 1.311, 10.208], [-6.071, 1.296, 10.222], [-0.048, 3.902, 11.367], [-2.804, 3.96, 11.819], [-5.317, 3.949, 11.84], [-1.52, 2.054, 12.391], [-6.577, 2.046, 12.399], [-4.05, 2.315, 12.594], [-0.051, 0.379, 12.886], [-2.746, 5.983, 12.972], [-5.36, 5.976, 12.981], [-0.051, 2.728, 14.066], [-5.416, 2.733, 14.271], [-2.688, 2.73, 14.275], [-1.385, 0.9, 14.81], [-4.053, 0.848, 14.824], [-6.722, 0.902, 14.816], [-0.048, 4.771, 15.267], [-2.7, 4.776, 15.358], [-5.403, 4.777, 15.361], [-2.716, 1.488, 16.618], [-5.39, 1.488, 16.62], [-0.051, 1.497, 16.596], [-4.054, 5.373, 17.19], [-6.728, 5.362, 17.167], [-1.379, 5.36, 17.163], [-2.716, 3.534, 17.733], [-5.387, 3.536, 17.731], [-0.05, 3.531, 17.718], [-2.716, 5.962, 18.996], [-5.393, 5.968, 19.002], [-0.05, 5.965, 18.99], [-4.055, 4.138, 19.538], [-6.724, 4.14, 19.534], [-1.384, 4.138, 19.532], [-2.728, 2.289, 20.115], [-5.389, 2.307, 20.12], [-0.04, 2.288, 20.113]]}, "structure_relaxed_in_r2scan": {"lattice_angstrom": [[0.0, 5.714, 0.0], [-8.004, 0.0, 0.0], [2.649, 0.302, 36.685]], "species": ["Si", "Si", "Si", "Fe", "Fe", "Fe", "Si", "Si", "Si", "Si", "Si", "Si", "Fe", "Fe", "Fe", "P", "P", "P", "P", "Ga", "Ga", "In", "In", "P", "P", "Ga", "P", "Ga", "P", "P", "In", "P", "In", "Ga", "P", "Ga", "P", "P", "In", "P", "In", "Ga", "P", "Ga", "P", "P", "In", "P", "In", "Ga", "P", "Ga", "P", "P", "P", "In", "In", "Ga", "Ga", "P", "P", "In", "P", "P", "Fe", "Fe", "Fe", "Si", "Si", "Si", "Si", "Si", "Si", "Fe", "Fe", "Fe", "Si", "Si", "Si", "Si", "Si", "Si", "Fe", "Fe", "Fe", "Si", "Si", "Si", "Si", "Si", "Si", "Fe", "Fe", "Fe", "Si", "Si", "Si"], "cartesian_positions_angstrom": [[-0.032, 4.47, -15.241], [-5.364, 4.449, -15.24], [-2.703, 4.448, -15.239], [-4.035, 2.606, -14.769], [-6.705, 2.66, -14.744], [-1.363, 2.66, -14.743], [-0.031, 0.817, -14.128], [-5.418, 0.776, -14.108], [-2.651, 0.775, -14.104], [-5.304, 3.135, -12.784], [-2.763, 3.128, -12.783], [-0.031, 3.223, -12.753], [-4.039, 1.25, -12.491], [-6.703, 1.448, -12.378], [-1.36, 1.446, -12.374], [-4.025, 4.801, -11.964], [-0.03, 5.344, -11.929], [-6.047, 1.299, -10.153], [-1.949, 1.295, -10.136], [-3.997, 5.784, -9.804], [-7.999, 5.735, -9.611], [-5.971, 2.811, -8.101], [-2.032, 2.817, -8.096], [-4.004, 4.392, -7.939], [-8.001, 4.276, -7.841], [-4.002, 0.0, -6.003], [-6.003, 1.308, -6.003], [0.0, 0.0, -6.003], [-2.001, 1.308, -6.003], [-4.002, 4.406, -4.002], [-6.003, 2.857, -4.002], [0.0, 4.406, -4.002], [-2.001, 2.857, -4.002], [-4.002, 0.0, -2.001], [-6.003, 1.308, -2.001], [0.0, 0.0, -2.001], [-2.001, 1.308, -2.001], [-4.002, 4.406, 0.0], [-6.003, 2.857, 0.0], [0.0, 4.406, 0.0], [-2.001, 2.857, 0.0], [-4.002, 0.0, 2.001], [-6.003, 1.308, 2.001], [0.0, 0.0, 2.001], [-2.001, 1.308, 2.001], [-4.002, 4.406, 4.002], [-6.003, 2.857, 4.002], [0.0, 4.406, 4.002], [-2.001, 2.857, 4.002], [-4.002, 0.0, 6.003], [-6.003, 1.308, 6.003], [0.0, 0.0, 6.003], [-2.001, 1.308, 6.003], [0.006, 4.303, 7.863], [-4.003, 4.377, 7.963], [-2.032, 2.794, 8.089], [-5.967, 2.783, 8.105], [0.008, 5.826, 9.606], [-3.964, 5.609, 9.968], [-1.943, 1.298, 10.19], [-6.041, 1.283, 10.215], [-0.05, 3.902, 11.388], [-2.774, 3.957, 11.822], [-5.356, 3.937, 11.853], [-1.517, 2.043, 12.393], [-6.584, 2.035, 12.407], [-4.053, 2.259, 12.551], [-0.053, 0.369, 12.914], [-2.736, 5.965, 12.976], [-5.372, 5.957, 12.985], [-0.052, 2.714, 14.086], [-5.401, 2.726, 14.252], [-2.706, 2.722, 14.252], [-1.386, 0.899, 14.841], [-4.054, 0.858, 14.838], [-6.723, 0.899, 14.847], [-0.05, 4.756, 15.272], [-2.711, 4.767, 15.351], [-5.398, 4.768, 15.355], [-2.718, 1.5, 16.627], [-5.389, 1.502, 16.63], [-0.051, 1.503, 16.617], [-4.052, 5.373, 17.201], [-6.725, 5.366, 17.186], [-1.382, 5.361, 17.178], [-2.719, 3.535, 17.761], [-5.388, 3.538, 17.763], [-0.05, 3.539, 17.746], [-2.715, 5.982, 19.025], [-5.39, 5.988, 19.029], [-0.052, 5.983, 19.02], [-4.051, 4.158, 19.57], [-6.724, 4.159, 19.568], [-1.384, 4.151, 19.561], [-2.728, 2.303, 20.166], [-5.386, 2.318, 20.164], [-0.042, 2.304, 20.166]]}}, {"contact_face": "(001)", "contact_strains_percent": [0.0, -4.8], "area_angstrom2": 68.6, "formula": "Fe40Ga21In18P43Si60", "electron_barrier_eV": 0.8, "hole_barrier_eV": 0.94, "interface_energy_J_per_m2": 1.83, "k_mesh": [6, 2, 1], "largest_force_eV_per_angstrom": 0.107, "relaxation_settled": true, "thickest_mixed_layer_angstrom": 0.0, "contact_atoms": 100, "contact_atoms_over_3.6_angstrom_from_the_semiconductors": 62, "structure_from_the_learned_potential": {"lattice_angstrom": [[0.0, 5.714, 0.0], [-12.006, 0.0, 0.0], [-0.841, -0.006, 43.092]], "species": ["Si", "Si", "Si", "Si", "Si", "Si", "Si", "Si", "Si", "Si", "Fe", "Fe", "Fe", "Fe", "Fe", "Fe", "Fe", "Fe", "Fe", "Fe", "P", "P", "P", "P", "Ga", "Ga", "Ga", "In", "P", "In", "P", "In", "P", "P", "P", "Ga", "P", "Ga", "Ga", "In", "In", "In", "P", "P", "P", "Ga", "P", "Ga", "P", "Ga", "P", "P", "In", "P", "In", "P", "In", "Ga", "P", "Ga", "P", "Ga", "P", "P", "In", "P", "In", "P", "In", "Ga", "P", "Ga", "P", "Ga", "P", "P", "In", "P", "In", "P", "In", "Ga", "P", "Ga", "P", "Ga", "P", "P", "P", "P", "In", "In", "In", "Ga", "P", "Ga", "Ga", "P", "P", "P", "P", "P", "Fe", "Fe", "Fe", "Fe", "Fe", "Fe", "Fe", "Fe", "Fe", "Fe", "Si", "Si", "Si", "Si", "Si", "Si", "Si", "Si", "Si", "Si", "Si", "Si", "Si", "Si", "Si", "Si", "Si", "Si", "Si", "Si", "Fe", "Fe", "Fe", "Fe", "Fe", "Fe", "Fe", "Fe", "Fe", "Fe", "Si", "Si", "Si", "Si", "Si", "Si", "Si", "Si", "Si", "Si", "Si", "Si", "Si", "Si", "Si", "Si", "Si", "Si", "Si", "Si", "Fe", "Fe", "Fe", "Fe", "Fe", "Fe", "Fe", "Fe", "Fe", "Fe", "Si", "Si", "Si", "Si", "Si", "Si", "Si", "Si", "Si", "Si"], "cartesian_positions_angstrom": [[-10.333, 1.89, -17.127], [-6.72, 0.796, -17.114], [-1.919, 3.05, -17.083], [-4.326, 1.895, -17.101], [-3.12, 5.332, -17.079], [-5.474, 4.214, -17.079], [-7.969, 3.044, -17.065], [-9.106, 5.373, -17.058], [-11.55, 4.211, -17.006], [-0.699, 0.762, -16.976], [-7.273, 4.782, -15.854], [-9.742, 3.597, -15.82], [-6.119, 2.491, -15.782], [-3.702, 3.587, -15.752], [-0.105, 2.48, -15.697], [-2.564, 1.345, -15.707], [-4.946, 5.948, -15.707], [-1.377, 4.754, -15.676], [-8.51, 1.352, -15.664], [-10.856, 5.943, -15.655], [-6.76, 0.772, -14.443], [-1.81, 2.958, -14.418], [-10.29, 1.994, -14.406], [-4.416, 1.986, -14.414], [-8.974, 5.094, -14.124], [-3.273, 5.308, -14.053], [-11.897, 4.945, -13.867], [-5.968, 2.834, -12.365], [-8.099, 4.324, -12.039], [-9.991, 2.636, -11.952], [-3.994, 4.518, -11.948], [-2.041, 2.933, -11.851], [-11.921, 4.268, -11.674], [-6.022, 1.361, -10.179], [-1.999, 1.272, -9.984], [-7.957, 5.643, -10.042], [-9.957, 1.217, -9.921], [-4.043, 5.757, -9.977], [-11.98, 5.724, -9.86], [-6.004, 2.805, -8.065], [-2.029, 2.867, -7.993], [-9.962, 2.874, -7.991], [-4.034, 4.413, -8.009], [-7.958, 4.404, -8.006], [0.0, 4.371, -7.94], [-8.004, 0.0, -6.003], [-10.005, 1.308, -6.003], [-4.002, 0.0, -6.003], [-6.003, 1.308, -6.003], [0.0, 0.0, -6.003], [-2.001, 1.308, -6.003], [-8.004, 4.406, -4.002], [-10.005, 2.857, -4.002], [-4.002, 4.406, -4.002], [-6.003, 2.857, -4.002], [0.0, 4.406, -4.002], [-2.001, 2.857, -4.002], [-8.004, 0.0, -2.001], [-10.005, 1.308, -2.001], [-4.002, 0.0, -2.001], [-6.003, 1.308, -2.001], [0.0, 0.0, -2.001], [-2.001, 1.308, -2.001], [-8.004, 4.406, 0.0], [-10.005, 2.857, 0.0], [-4.002, 4.406, 0.0], [-6.003, 2.857, 0.0], [0.0, 4.406, 0.0], [-2.001, 2.857, 0.0], [-8.004, 0.0, 2.001], [-10.005, 1.308, 2.001], [-4.002, 0.0, 2.001], [-6.003, 1.308, 2.001], [0.0, 0.0, 2.001], [-2.001, 1.308, 2.001], [-8.004, 4.406, 4.002], [-10.005, 2.857, 4.002], [-4.002, 4.406, 4.002], [-6.003, 2.857, 4.002], [0.0, 4.406, 4.002], [-2.001, 2.857, 4.002], [-8.004, 0.0, 6.003], [-10.005, 1.308, 6.003], [-4.002, 0.0, 6.003], [-6.003, 1.308, 6.003], [0.0, 0.0, 6.003], [-2.001, 1.308, 6.003], [-7.957, 4.177, 7.641], [-3.938, 4.545, 8.013], [-12.009, 4.181, 8.019], [-5.828, 2.853, 8.053], [-9.938, 2.734, 8.127], [-2.08, 2.728, 8.123], [-8.017, 5.529, 9.452], [-6.421, 1.364, 10.088], [-3.986, 5.543, 10.202], [-0.177, 4.193, 10.353], [-1.415, 0.829, 10.592], [-9.013, 2.783, 10.715], [-6.289, 4.155, 10.724], [-2.82, 3.072, 10.684], [-9.985, 5.592, 10.756], [-8.187, 4.739, 11.865], [-7.022, 2.478, 11.91], [-5.761, 0.235, 11.925], [-2.154, 4.804, 11.937], [-3.291, 1.371, 11.973], [-0.99, 2.521, 11.997], [-10.52, 3.681, 12.037], [-11.776, 0.247, 12.049], [-4.545, 3.655, 12.021], [-9.39, 1.344, 12.249], [-5.139, 1.931, 13.292], [-7.549, 0.744, 13.332], [-3.957, 5.369, 13.316], [-6.369, 4.211, 13.33], [-0.376, 4.247, 13.355], [-11.203, 1.968, 13.377], [-1.575, 0.805, 13.374], [-2.734, 3.091, 13.376], [-8.725, 3.124, 13.425], [-9.991, 5.311, 13.454], [-8.755, 3.077, 15.743], [-7.551, 0.776, 15.692], [-6.36, 4.209, 15.694], [-11.176, 1.934, 15.72], [-9.971, 5.345, 15.76], [-2.754, 3.073, 15.714], [-1.562, 0.782, 15.719], [-0.363, 4.216, 15.717], [-5.159, 1.924, 15.668], [-3.957, 5.356, 15.682], [-9.36, 1.356, 17.119], [-8.154, 4.787, 17.136], [-6.954, 2.499, 17.113], [-11.771, 0.213, 17.139], [-10.567, 3.639, 17.148], [-3.362, 1.354, 17.109], [-2.162, 4.784, 17.126], [-0.961, 2.5, 17.128], [-5.758, 0.215, 17.096], [-4.559, 3.64, 17.098], [-8.757, 3.07, 18.526], [-7.553, 0.791, 18.518], [-6.352, 4.216, 18.514], [-11.166, 1.926, 18.534], [-9.961, 5.36, 18.532], [-2.765, 3.07, 18.521], [-1.566, 0.787, 18.53], [-0.365, 4.213, 18.535], [-5.157, 1.928, 18.51], [-3.963, 5.355, 18.513], [-8.763, 3.062, 20.859], [-7.559, 0.774, 20.852], [-6.358, 4.202, 20.85], [-11.168, 1.916, 20.867], [-9.966, 5.343, 20.864], [-2.755, 3.062, 20.861], [-1.557, 0.774, 20.867], [-0.36, 4.2, 20.871], [-5.154, 1.919, 20.849], [-3.952, 5.346, 20.853], [-9.362, 1.347, 22.248], [-8.16, 4.774, 22.26], [-6.958, 2.492, 22.253], [-11.767, 0.2, 22.273], [-10.565, 3.633, 22.27], [-3.355, 1.346, 22.263], [-2.155, 4.776, 22.277], [-0.962, 2.487, 22.276], [-5.755, 0.203, 22.244], [-4.556, 3.634, 22.254], [-8.762, 3.059, 23.674], [-7.559, 0.78, 23.644], [-6.35, 4.208, 23.667], [-11.167, 1.916, 23.65], [-9.963, 5.354, 23.676], [-2.759, 3.059, 23.669], [-1.558, 0.774, 23.716], [-0.362, 4.208, 23.707], [-5.158, 1.916, 23.65], [-3.956, 5.347, 23.669]]}, "structure_relaxed_in_r2scan": {"lattice_angstrom": [[0.0, 5.714, 0.0], [-12.006, 0.0, 0.0], [-0.842, 0.023, 43.164]], "species": ["Si", "Si", "Si", "Si", "Si", "Si", "Si", "Si", "Si", "Si", "Fe", "Fe", "Fe", "Fe", "Fe", "Fe", "Fe", "Fe", "Fe", "Fe", "P", "P", "P", "P", "Ga", "Ga", "Ga", "In", "P", "In", "P", "In", "P", "P", "P", "Ga", "P", "Ga", "Ga", "In", "In", "In", "P", "P", "P", "Ga", "P", "Ga", "P", "Ga", "P", "P", "In", "P", "In", "P", "In", "Ga", "P", "Ga", "P", "Ga", "P", "P", "In", "P", "In", "P", "In", "Ga", "P", "Ga", "P", "Ga", "P", "P", "In", "P", "In", "P", "In", "Ga", "P", "Ga", "P", "Ga", "P", "P", "P", "P", "In", "In", "In", "Ga", "P", "Ga", "Ga", "P", "P", "P", "P", "P", "Fe", "Fe", "Fe", "Fe", "Fe", "Fe", "Fe", "Fe", "Fe", "Fe", "Si", "Si", "Si", "Si", "Si", "Si", "Si", "Si", "Si", "Si", "Si", "Si", "Si", "Si", "Si", "Si", "Si", "Si", "Si", "Si", "Fe", "Fe", "Fe", "Fe", "Fe", "Fe", "Fe", "Fe", "Fe", "Fe", "Si", "Si", "Si", "Si", "Si", "Si", "Si", "Si", "Si", "Si", "Si", "Si", "Si", "Si", "Si", "Si", "Si", "Si", "Si", "Si", "Fe", "Fe", "Fe", "Fe", "Fe", "Fe", "Fe", "Fe", "Fe", "Fe", "Si", "Si", "Si", "Si", "Si", "Si", "Si", "Si", "Si", "Si"], "cartesian_positions_angstrom": [[-10.326, 1.875, -17.132], [-6.714, 0.789, -17.113], [-1.923, 3.034, -17.094], [-4.331, 1.879, -17.104], [-3.116, 5.322, -17.091], [-5.474, 4.21, -17.089], [-7.978, 3.028, -17.07], [-9.086, 5.368, -17.08], [-11.554, 4.198, -17.026], [-0.687, 0.741, -16.989], [-7.28, 4.767, -15.873], [-9.742, 3.596, -15.835], [-6.121, 2.496, -15.794], [-3.706, 3.585, -15.779], [-0.099, 2.471, -15.748], [-2.565, 1.324, -15.733], [-4.942, 5.924, -15.705], [-1.377, 4.737, -15.683], [-8.513, 1.335, -15.665], [-10.832, 5.922, -15.676], [-6.744, 0.772, -14.456], [-1.794, 2.931, -14.448], [-10.313, 1.983, -14.422], [-4.396, 1.984, -14.442], [-8.996, 5.072, -14.132], [-3.254, 5.274, -14.063], [-11.951, 5.062, -13.848], [-5.953, 2.809, -12.342], [-8.087, 4.318, -12.052], [-10.01, 2.665, -11.95], [-4.003, 4.517, -11.944], [-2.053, 2.92, -11.867], [-11.946, 4.306, -11.682], [-6.026, 1.359, -10.156], [-1.999, 1.279, -9.976], [-7.964, 5.649, -10.045], [-9.963, 1.225, -9.929], [-4.037, 5.759, -9.972], [-11.984, 5.735, -9.846], [-6.01, 2.814, -8.059], [-2.031, 2.872, -7.998], [-9.962, 2.871, -7.996], [-4.035, 4.415, -8.002], [-7.967, 4.41, -8.006], [0.002, 4.369, -7.935], [-8.004, 0.0, -6.003], [-10.005, 1.308, -6.003], [-4.002, 0.0, -6.003], [-6.003, 1.308, -6.003], [0.0, 0.0, -6.003], [-2.001, 1.308, -6.003], [-8.004, 4.406, -4.002], [-10.005, 2.857, -4.002], [-4.002, 4.406, -4.002], [-6.003, 2.857, -4.002], [0.0, 4.406, -4.002], [-2.001, 2.857, -4.002], [-8.004, 0.0, -2.001], [-10.005, 1.308, -2.001], [-4.002, 0.0, -2.001], [-6.003, 1.308, -2.001], [0.0, 0.0, -2.001], [-2.001, 1.308, -2.001], [-8.004, 4.406, 0.0], [-10.005, 2.857, 0.0], [-4.002, 4.406, 0.0], [-6.003, 2.857, 0.0], [0.0, 4.406, 0.0], [-2.001, 2.857, 0.0], [-8.004, 0.0, 2.001], [-10.005, 1.308, 2.001], [-4.002, 0.0, 2.001], [-6.003, 1.308, 2.001], [0.0, 0.0, 2.001], [-2.001, 1.308, 2.001], [-8.004, 4.406, 4.002], [-10.005, 2.857, 4.002], [-4.002, 4.406, 4.002], [-6.003, 2.857, 4.002], [0.0, 4.406, 4.002], [-2.001, 2.857, 4.002], [-8.004, 0.0, 6.003], [-10.005, 1.308, 6.003], [-4.002, 0.0, 6.003], [-6.003, 1.308, 6.003], [0.0, 0.0, 6.003], [-2.001, 1.308, 6.003], [-7.994, 4.147, 7.617], [-3.955, 4.585, 8.018], [-11.997, 4.179, 8.016], [-5.834, 2.879, 8.022], [-9.951, 2.664, 8.156], [-2.112, 2.785, 8.079], [-7.986, 5.529, 9.407], [-6.382, 1.36, 10.056], [-4.027, 5.606, 10.212], [-0.162, 4.135, 10.356], [-1.406, 0.792, 10.636], [-9.004, 2.758, 10.718], [-6.301, 4.177, 10.72], [-2.798, 3.025, 10.652], [-9.962, 5.628, 10.736], [-8.19, 4.732, 11.844], [-7.021, 2.475, 11.899], [-5.767, 0.219, 11.976], [-2.149, 4.779, 11.907], [-3.28, 1.362, 12.019], [-0.992, 2.509, 12.0], [-10.509, 3.675, 12.036], [-11.76, 0.219, 12.067], [-4.526, 3.652, 11.994], [-9.389, 1.329, 12.267], [-5.141, 1.935, 13.297], [-7.544, 0.741, 13.341], [-3.964, 5.353, 13.311], [-6.369, 4.192, 13.32], [-0.371, 4.234, 13.35], [-11.2, 1.961, 13.372], [-1.565, 0.792, 13.373], [-2.722, 3.072, 13.379], [-8.707, 3.115, 13.41], [-9.978, 5.29, 13.463], [-8.753, 3.075, 15.737], [-7.554, 0.777, 15.702], [-6.36, 4.211, 15.696], [-11.17, 1.934, 15.721], [-9.97, 5.342, 15.762], [-2.751, 3.076, 15.719], [-1.562, 0.782, 15.722], [-0.363, 4.214, 15.716], [-5.154, 1.931, 15.677], [-3.959, 5.355, 15.688], [-9.358, 1.353, 17.126], [-8.157, 4.783, 17.157], [-6.951, 2.501, 17.133], [-11.771, 0.21, 17.149], [-10.563, 3.636, 17.164], [-3.359, 1.356, 17.127], [-2.163, 4.786, 17.148], [-0.96, 2.498, 17.138], [-5.757, 0.215, 17.111], [-4.556, 3.643, 17.122], [-8.756, 3.063, 18.548], [-7.553, 0.788, 18.539], [-6.349, 4.216, 18.536], [-11.164, 1.921, 18.551], [-9.96, 5.357, 18.552], [-2.763, 3.069, 18.543], [-1.564, 0.786, 18.55], [-0.363, 4.21, 18.553], [-5.156, 1.927, 18.532], [-3.963, 5.356, 18.536], [-8.764, 3.067, 20.887], [-7.562, 0.779, 20.882], [-6.358, 4.209, 20.88], [-11.168, 1.922, 20.892], [-9.967, 5.348, 20.89], [-2.755, 3.07, 20.89], [-1.557, 0.782, 20.894], [-0.361, 4.206, 20.895], [-5.154, 1.926, 20.879], [-3.955, 5.353, 20.883], [-9.363, 1.35, 22.28], [-8.162, 4.779, 22.297], [-6.958, 2.496, 22.282], [-11.767, 0.206, 22.294], [-10.565, 3.636, 22.296], [-3.357, 1.354, 22.286], [-2.157, 4.784, 22.303], [-0.961, 2.495, 22.304], [-5.757, 0.209, 22.28], [-4.557, 3.639, 22.291], [-8.768, 3.057, 23.726], [-7.558, 0.786, 23.704], [-6.354, 4.209, 23.718], [-11.169, 1.919, 23.705], [-9.965, 5.357, 23.726], [-2.76, 3.062, 23.721], [-1.555, 0.78, 23.763], [-0.358, 4.215, 23.753], [-5.16, 1.919, 23.709], [-3.949, 5.354, 23.722]]}}, {"contact_face": "(001)", "contact_strains_percent": [6.5, -0.6], "area_angstrom2": 45.7, "formula": "Fe24Ga14In12P29Si36", "electron_barrier_eV": 0.95, "hole_barrier_eV": 0.78, "interface_energy_J_per_m2": 1.53, "depth_of_the_deepest_atom_whose_bonding_differs_from_the_bulks_angstrom": 3.7, "k_mesh": [6, 4, 1], "largest_force_eV_per_angstrom": 0.105, "relaxation_settled": true, "thickest_mixed_layer_angstrom": 0.0, "contact_atoms": 60, "contact_atoms_over_3.6_angstrom_from_the_semiconductors": 39, "structure_from_the_learned_potential": {"lattice_angstrom": [[0.0, 5.714, 0.0], [-8.004, 0.0, 0.0], [2.653, 1.727, 42.934]], "species": ["Si", "Si", "Si", "Si", "Si", "Si", "Fe", "Fe", "Fe", "Fe", "Fe", "Fe", "P", "P", "P", "Ga", "Ga", "In", "In", "P", "P", "P", "P", "Ga", "Ga", "In", "In", "P", "P", "Ga", "P", "Ga", "P", "P", "In", "P", "In", "Ga", "P", "Ga", "P", "P", "In", "P", "In", "Ga", "P", "Ga", "P", "P", "In", "P", "In", "Ga", "P", "Ga", "P", "P", "P", "In", "In", "Ga", "Ga", "P", "P", "P", "P", "Fe", "Fe", "Fe", "Fe", "Fe", "Fe", "Si", "Si", "Si", "Si", "Si", "Si", "Si", "Si", "Si", "Si", "Si", "Si", "Fe", "Fe", "Fe", "Fe", "Fe", "Fe", "Si", "Si", "Si", "Si", "Si", "Si", "Si", "Si", "Si", "Si", "Si", "Si", "Fe", "Fe", "Fe", "Fe", "Fe", "Fe", "Si", "Si", "Si", "Si", "Si", "Si"], "cartesian_positions_angstrom": [[-1.991, 2.026, -17.071], [-7.323, 2.012, -17.04], [-4.665, 2.013, -17.041], [-4.651, 4.878, -16.968], [-7.339, 4.878, -16.967], [-1.993, 4.877, -16.904], [-0.64, 3.354, -15.745], [-3.344, 3.354, -15.748], [-3.335, 0.688, -15.723], [-0.647, 0.687, -15.723], [-5.994, 3.378, -15.696], [-5.993, 0.65, -15.658], [-1.994, 2.046, -14.451], [-4.659, 2.008, -14.385], [-7.331, 2.007, -14.384], [-7.507, 4.93, -14.15], [-4.486, 4.93, -14.151], [-1.992, 2.921, -12.028], [-5.992, 2.667, -12.012], [-4.067, 4.386, -11.914], [-7.918, 4.385, -11.911], [-1.995, 1.31, -10.06], [-5.997, 1.257, -9.961], [-3.996, 5.712, -9.969], [0.004, 5.714, -9.968], [-1.997, 2.834, -8.019], [-5.999, 2.876, -7.999], [-3.983, 4.4, -7.991], [-0.01, 4.4, -7.991], [-4.002, 0.0, -6.003], [-6.003, 1.308, -6.003], [0.0, 0.0, -6.003], [-2.001, 1.308, -6.003], [-4.002, 4.406, -4.002], [-6.003, 2.857, -4.002], [0.0, 4.406, -4.002], [-2.001, 2.857, -4.002], [-4.002, 0.0, -2.001], [-6.003, 1.308, -2.001], [0.0, 0.0, -2.001], [-2.001, 1.308, -2.001], [-4.002, 4.406, 0.0], [-6.003, 2.857, 0.0], [0.0, 4.406, 0.0], [-2.001, 2.857, 0.0], [-4.002, 0.0, 2.001], [-6.003, 1.308, 2.001], [0.0, 0.0, 2.001], [-2.001, 1.308, 2.001], [-4.002, 4.406, 4.002], [-6.003, 2.857, 4.002], [0.0, 4.406, 4.002], [-2.001, 2.857, 4.002], [-4.002, 0.0, 6.003], [-6.003, 1.308, 6.003], [0.0, 0.0, 6.003], [-2.001, 1.308, 6.003], [-3.935, 4.357, 7.921], [-0.072, 4.358, 7.922], [-6.006, 2.859, 8.047], [-2.004, 2.652, 8.222], [-7.913, 5.676, 9.856], [-4.089, 5.679, 9.855], [-6.002, 1.3, 10.123], [-2.0, 1.024, 10.926], [-4.474, 3.67, 11.131], [-7.534, 3.669, 11.133], [-6.002, 2.394, 12.149], [-6.002, 5.081, 12.23], [-3.312, 5.236, 12.258], [-0.689, 5.236, 12.259], [-3.305, 2.329, 12.372], [-0.693, 2.329, 12.378], [-4.678, 0.89, 13.487], [-7.326, 0.888, 13.488], [-2.0, 3.799, 13.534], [-4.667, 3.787, 13.583], [-7.337, 3.792, 13.584], [-2.0, 0.864, 13.642], [-4.678, 0.89, 15.854], [-2.003, 0.885, 15.931], [-7.33, 0.89, 15.854], [-4.675, 3.765, 15.906], [-2.002, 3.772, 15.877], [-7.334, 3.765, 15.906], [-3.339, 5.184, 17.26], [-0.663, 5.184, 17.26], [-6.003, 5.192, 17.246], [-3.339, 2.329, 17.236], [-0.663, 2.329, 17.236], [-6.003, 2.322, 17.237], [-4.669, 0.906, 18.584], [-2.0, 0.907, 18.588], [-7.335, 0.906, 18.586], [-4.672, 3.753, 18.588], [-2.0, 3.752, 18.585], [-7.332, 3.753, 18.588], [-4.674, 0.892, 20.902], [-2.004, 0.892, 20.904], [-7.34, 0.893, 20.906], [-4.675, 3.747, 20.907], [-2.003, 3.747, 20.905], [-7.34, 3.747, 20.908], [-3.338, 5.185, 22.248], [-0.67, 5.187, 22.25], [-6.005, 5.187, 22.252], [-3.338, 2.313, 22.245], [-0.67, 2.311, 22.251], [-6.005, 2.311, 22.251], [-4.668, 0.896, 23.623], [-2.006, 0.896, 23.623], [-7.339, 0.895, 23.654], [-4.667, 3.746, 23.578], [-2.007, 3.747, 23.577], [-7.339, 3.749, 23.566]]}, "structure_relaxed_in_r2scan": {"lattice_angstrom": [[0.0, 5.714, 0.0], [-8.004, 0.0, 0.0], [2.658, 1.741, 43.025]], "species": ["Si", "Si", "Si", "Si", "Si", "Si", "Fe", "Fe", "Fe", "Fe", "Fe", "Fe", "P", "P", "P", "Ga", "Ga", "In", "In", "P", "P", "P", "P", "Ga", "Ga", "In", "In", "P", "P", "Ga", "P", "Ga", "P", "P", "In", "P", "In", "Ga", "P", "Ga", "P", "P", "In", "P", "In", "Ga", "P", "Ga", "P", "P", "In", "P", "In", "Ga", "P", "Ga", "P", "P", "P", "In", "In", "Ga", "Ga", "P", "P", "P", "P", "Fe", "Fe", "Fe", "Fe", "Fe", "Fe", "Si", "Si", "Si", "Si", "Si", "Si", "Si", "Si", "Si", "Si", "Si", "Si", "Fe", "Fe", "Fe", "Fe", "Fe", "Fe", "Si", "Si", "Si", "Si", "Si", "Si", "Si", "Si", "Si", "Si", "Si", "Si", "Fe", "Fe", "Fe", "Fe", "Fe", "Fe", "Si", "Si", "Si", "Si", "Si", "Si"], "cartesian_positions_angstrom": [[-1.993, 2.019, -17.097], [-7.327, 2.007, -17.067], [-4.662, 2.007, -17.067], [-4.64, 4.874, -16.988], [-7.349, 4.874, -16.989], [-1.992, 4.872, -16.93], [-0.642, 3.338, -15.753], [-3.344, 3.337, -15.753], [-3.335, 0.693, -15.74], [-0.65, 0.693, -15.739], [-5.995, 3.37, -15.723], [-5.994, 0.65, -15.693], [-1.992, 2.032, -14.434], [-4.661, 1.997, -14.391], [-7.329, 1.999, -14.392], [-7.519, 4.927, -14.166], [-4.471, 4.927, -14.166], [-1.993, 2.906, -12.024], [-5.995, 2.687, -12.007], [-4.066, 4.382, -11.902], [-7.924, 4.382, -11.902], [-1.996, 1.306, -10.048], [-5.998, 1.268, -9.957], [-4.0, 5.719, -9.966], [0.007, 5.72, -9.967], [-1.998, 2.834, -8.02], [-6.0, 2.88, -8.0], [-3.984, 4.4, -7.988], [-0.012, 4.4, -7.988], [-4.002, 0.0, -6.003], [-6.003, 1.308, -6.003], [0.0, 0.0, -6.003], [-2.001, 1.308, -6.003], [-4.002, 4.406, -4.002], [-6.003, 2.857, -4.002], [0.0, 4.406, -4.002], [-2.001, 2.857, -4.002], [-4.002, 0.0, -2.001], [-6.003, 1.308, -2.001], [0.0, 0.0, -2.001], [-2.001, 1.308, -2.001], [-4.002, 4.406, 0.0], [-6.003, 2.857, 0.0], [0.0, 4.406, 0.0], [-2.001, 2.857, 0.0], [-4.002, 0.0, 2.001], [-6.003, 1.308, 2.001], [0.0, 0.0, 2.001], [-2.001, 1.308, 2.001], [-4.002, 4.406, 4.002], [-6.003, 2.857, 4.002], [0.0, 4.406, 4.002], [-2.001, 2.857, 4.002], [-4.002, 0.0, 6.003], [-6.003, 1.308, 6.003], [0.0, 0.0, 6.003], [-2.001, 1.308, 6.003], [-3.916, 4.336, 7.913], [-0.087, 4.337, 7.914], [-6.004, 2.884, 8.03], [-2.001, 2.562, 8.295], [-7.93, 5.688, 9.825], [-4.075, 5.688, 9.825], [-6.003, 1.307, 10.117], [-2.001, 1.055, 10.871], [-4.473, 3.628, 11.081], [-7.534, 3.627, 11.081], [-6.004, 2.376, 12.175], [-6.004, 5.084, 12.106], [-3.319, 5.233, 12.214], [-0.685, 5.234, 12.213], [-3.299, 2.329, 12.365], [-0.704, 2.329, 12.364], [-4.672, 0.882, 13.46], [-7.335, 0.882, 13.46], [-2.001, 3.808, 13.506], [-4.675, 3.802, 13.54], [-7.333, 3.802, 13.54], [-2.002, 0.851, 13.615], [-4.678, 0.887, 15.848], [-2.002, 0.88, 15.92], [-7.33, 0.887, 15.848], [-4.672, 3.782, 15.885], [-2.002, 3.78, 15.871], [-7.336, 3.782, 15.885], [-3.34, 5.187, 17.256], [-0.664, 5.187, 17.255], [-6.005, 5.194, 17.248], [-3.338, 2.332, 17.225], [-0.666, 2.331, 17.224], [-6.005, 2.335, 17.21], [-4.672, 0.912, 18.59], [-2.002, 0.911, 18.599], [-7.337, 0.911, 18.592], [-4.673, 3.751, 18.592], [-2.002, 3.754, 18.591], [-7.336, 3.751, 18.591], [-4.671, 0.903, 20.927], [-2.002, 0.902, 20.932], [-7.339, 0.902, 20.93], [-4.671, 3.754, 20.923], [-2.001, 3.753, 20.922], [-7.339, 3.753, 20.922], [-3.337, 5.181, 22.282], [-0.669, 5.182, 22.282], [-6.005, 5.184, 22.281], [-3.337, 2.331, 22.28], [-0.669, 2.33, 22.282], [-6.005, 2.331, 22.28], [-4.67, 0.901, 23.666], [-2.003, 0.901, 23.666], [-7.339, 0.9, 23.69], [-4.669, 3.753, 23.625], [-2.005, 3.753, 23.626], [-7.339, 3.755, 23.615]]}}, {"contact_face": "(001)", "contact_strains_percent": [5.5, 0.4], "area_angstrom2": 91.5, "formula": "Fe48Ga31In28P62Si72", "electron_barrier_eV": 0.83, "hole_barrier_eV": 0.9, "interface_energy_J_per_m2": 1.52, "k_mesh": [4, 2, 1], "largest_force_eV_per_angstrom": 0.086, "relaxation_settled": true, "thickest_mixed_layer_angstrom": 0.0, "contact_atoms": 120, "contact_atoms_over_3.6_angstrom_from_the_semiconductors": 78, "structure_from_the_learned_potential": {"lattice_angstrom": [[8.004, 0.0, 0.0], [0.0, 11.427, 0.0], [1.941, 3.939, 46.189]], "species": ["Si", "Si", "Si", "Si", "Si", "Si", "Si", "Si", "Si", "Si", "Si", "Si", "Fe", "Fe", "Fe", "Fe", "Fe", "Fe", "Fe", "Fe", "Fe", "Fe", "Fe", "Fe", "P", "P", "P", "P", "P", "Ga", "Ga", "Ga", "Ga", "In", "In", "In", "P", "P", "In", "P", "P", "P", "P", "Ga", "Ga", "P", "P", "Ga", "Ga", "In", "In", "In", "In", "P", "P", "P", "P", "Ga", "P", "Ga", "P", "Ga", "P", "Ga", "P", "P", "In", "P", "In", "P", "In", "P", "In", "Ga", "P", "Ga", "P", "Ga", "P", "Ga", "P", "P", "In", "P", "In", "P", "In", "P", "In", "Ga", "P", "Ga", "P", "Ga", "P", "Ga", "P", "P", "In", "P", "In", "P", "In", "P", "In", "Ga", "P", "Ga", "P", "Ga", "P", "Ga", "P", "P", "P", "P", "In", "In", "P", "In", "In", "Ga", "Ga", "P", "P", "Ga", "Ga", "P", "P", "P", "In", "In", "P", "P", "P", "In", "In", "Ga", "Ga", "Ga", "P", "P", "P", "P", "P", "Fe", "Fe", "Fe", "Fe", "Fe", "Fe", "Fe", "Fe", "Fe", "Fe", "Fe", "Fe", "Si", "Si", "Si", "Si", "Si", "Si", "Si", "Si", "Si", "Si", "Si", "Si", "Si", "Si", "Si", "Si", "Si", "Si", "Si", "Si", "Si", "Si", "Si", "Si", "Fe", "Fe", "Fe", "Fe", "Fe", "Fe", "Fe", "Fe", "Fe", "Fe", "Fe", "Fe", "Si", "Si", "Si", "Si", "Si", "Si", "Si", "Si", "Si", "Si", "Si", "Si", "Si", "Si", "Si", "Si", "Si", "Si", "Si", "Si", "Si", "Si", "Si", "Si", "Fe", "Fe", "Fe", "Fe", "Fe", "Fe", "Fe", "Fe", "Fe", "Fe", "Fe", "Fe", "Si", "Si", "Si", "Si", "Si", "Si", "Si", "Si", "Si", "Si", "Si", "Si"], "cartesian_positions_angstrom": [[0.054, 7.738, -17.083], [3.983, 7.738, -17.082], [2.018, 9.604, -17.047], [6.02, 1.996, -16.991], [2.018, 1.982, -16.98], [6.019, 5.8, -16.971], [2.018, 5.772, -16.963], [4.021, 3.848, -16.946], [8.015, 3.847, -16.947], [8.019, 11.551, -16.946], [4.021, 11.551, -16.945], [6.019, 9.647, -16.944], [4.022, 5.876, -15.852], [8.018, 5.874, -15.854], [3.943, 9.571, -15.77], [0.092, 9.573, -15.772], [6.022, 7.742, -15.764], [6.019, 3.832, -15.718], [2.017, 3.827, -15.72], [6.02, 11.579, -15.696], [2.015, 7.745, -15.7], [2.016, 11.52, -15.632], [4.009, 1.959, -15.552], [8.03, 1.959, -15.553], [2.017, 9.596, -14.509], [4.188, 7.621, -14.503], [7.86, 7.621, -14.508], [2.018, 2.012, -14.366], [6.02, 2.046, -14.357], [3.988, 4.359, -14.137], [0.024, 4.356, -14.138], [7.802, 11.257, -14.05], [4.233, 11.262, -14.048], [6.008, 8.484, -12.395], [2.012, 9.007, -11.984], [2.016, 2.58, -11.865], [7.851, 10.315, -11.886], [4.176, 10.318, -11.884], [6.018, 2.621, -11.844], [4.004, 4.128, -11.828], [0.029, 4.128, -11.829], [2.008, 7.091, -10.24], [6.009, 7.039, -10.235], [4.006, 5.746, -10.101], [8.011, 5.746, -10.102], [2.008, 1.163, -9.84], [6.011, 1.276, -9.773], [7.957, 11.394, -9.814], [4.061, 11.396, -9.812], [6.008, 8.475, -8.083], [2.006, 8.486, -8.063], [2.006, 2.898, -7.985], [6.008, 2.973, -7.928], [3.985, 4.486, -8.042], [0.027, 4.486, -8.042], [8.004, 10.015, -7.931], [4.013, 10.015, -7.931], [8.004, 0.0, -6.003], [6.003, 7.021, -6.003], [8.004, 5.714, -6.003], [6.003, 1.308, -6.003], [4.002, 0.0, -6.003], [2.001, 7.021, -6.003], [4.002, 5.714, -6.003], [2.001, 1.308, -6.003], [8.004, 10.119, -4.002], [6.003, 8.57, -4.002], [8.004, 4.406, -4.002], [6.003, 2.857, -4.002], [4.002, 10.119, -4.002], [2.001, 8.57, -4.002], [4.002, 4.406, -4.002], [2.001, 2.857, -4.002], [8.004, 0.0, -2.001], [6.003, 7.021, -2.001], [8.004, 5.714, -2.001], [6.003, 1.308, -2.001], [4.002, 0.0, -2.001], [2.001, 7.021, -2.001], [4.002, 5.714, -2.001], [2.001, 1.308, -2.001], [8.004, 10.119, 0.0], [6.003, 8.57, 0.0], [8.004, 4.406, 0.0], [6.003, 2.857, 0.0], [4.002, 10.119, 0.0], [2.001, 8.57, 0.0], [4.002, 4.406, 0.0], [2.001, 2.857, 0.0], [8.004, 0.0, 2.001], [6.003, 7.021, 2.001], [8.004, 5.714, 2.001], [6.003, 1.308, 2.001], [4.002, 0.0, 2.001], [2.001, 7.021, 2.001], [4.002, 5.714, 2.001], [2.001, 1.308, 2.001], [8.004, 10.119, 4.002], [6.003, 8.57, 4.002], [8.004, 4.406, 4.002], [6.003, 2.857, 4.002], [4.002, 10.119, 4.002], [2.001, 8.57, 4.002], [4.002, 4.406, 4.002], [2.001, 2.857, 4.002], [8.004, 0.0, 6.003], [6.003, 7.021, 6.003], [8.004, 5.714, 6.003], [6.003, 1.308, 6.003], [4.002, 0.0, 6.003], [2.001, 7.021, 6.003], [4.002, 5.714, 6.003], [2.001, 1.308, 6.003], [3.996, 4.29, 7.912], [7.998, 4.298, 7.924], [8.001, 10.199, 8.022], [2.004, 8.648, 7.951], [5.995, 8.648, 7.952], [3.999, 10.21, 8.087], [5.994, 2.766, 8.084], [1.996, 2.765, 8.084], [4.0, 5.612, 9.832], [-0.002, 5.647, 9.832], [2.014, 6.893, 9.775], [5.985, 6.893, 9.776], [7.986, 11.514, 10.044], [3.982, 11.512, 10.16], [5.99, 1.385, 10.264], [1.98, 1.386, 10.266], [7.978, 9.848, 11.677], [1.986, 8.356, 11.74], [5.959, 8.359, 11.739], [0.007, 4.576, 11.909], [4.007, 4.545, 11.918], [3.973, 9.896, 11.967], [6.023, 2.963, 12.37], [1.993, 2.96, 12.379], [7.959, 10.153, 13.951], [3.967, 5.65, 13.986], [7.969, 5.645, 13.991], [3.958, 9.999, 14.201], [1.886, 7.753, 14.199], [6.031, 7.755, 14.199], [7.941, 2.122, 14.357], [3.942, 2.128, 14.362], [3.958, 7.893, 15.269], [1.946, 2.134, 15.415], [5.937, 2.134, 15.419], [7.959, 7.861, 15.43], [2.02, 9.69, 15.467], [5.892, 9.692, 15.469], [5.955, 6.014, 15.562], [1.963, 6.014, 15.563], [3.949, 0.23, 15.58], [7.951, 0.28, 15.632], [7.95, 3.989, 15.666], [3.948, 3.985, 15.669], [1.948, 0.24, 16.727], [5.951, 0.242, 16.73], [1.948, 4.016, 16.748], [5.949, 4.017, 16.749], [7.96, 9.735, 16.756], [3.96, 6.001, 16.768], [7.962, 5.982, 16.79], [1.96, 7.876, 16.803], [5.957, 7.876, 16.803], [3.956, 9.693, 16.812], [3.946, 2.108, 16.862], [7.949, 2.134, 16.875], [7.956, 2.127, 19.172], [3.954, 2.121, 19.165], [1.955, 4.031, 19.098], [7.959, 5.96, 19.12], [5.955, 4.032, 19.098], [3.957, 5.966, 19.109], [1.958, 7.853, 19.139], [7.959, 9.733, 19.108], [5.956, 7.853, 19.138], [3.956, 9.732, 19.138], [1.956, 0.222, 19.095], [5.954, 0.222, 19.096], [7.958, 4.043, 20.485], [3.956, 4.042, 20.477], [1.958, 5.946, 20.477], [7.959, 7.851, 20.508], [5.957, 5.946, 20.477], [3.957, 7.848, 20.514], [1.956, 9.748, 20.488], [7.958, 0.217, 20.481], [5.958, 9.748, 20.488], [3.956, 0.219, 20.49], [1.954, 2.129, 20.506], [5.956, 2.129, 20.506], [7.957, 2.135, 21.837], [3.955, 2.139, 21.833], [1.955, 4.046, 21.827], [7.959, 5.942, 21.832], [5.957, 4.046, 21.827], [3.957, 5.938, 21.832], [1.955, 7.847, 21.842], [7.959, 9.755, 21.842], [5.959, 7.847, 21.842], [3.957, 9.753, 21.844], [1.952, 0.224, 21.833], [5.96, 0.224, 21.833], [7.96, 2.134, 24.154], [3.959, 2.135, 24.145], [1.955, 4.038, 24.147], [7.961, 5.934, 24.152], [5.962, 4.038, 24.147], [3.959, 5.938, 24.15], [1.957, 7.838, 24.16], [7.961, 9.741, 24.163], [5.961, 7.838, 24.16], [3.959, 9.731, 24.161], [1.953, 0.217, 24.149], [5.964, 0.217, 24.149], [7.961, 4.037, 25.514], [3.959, 4.041, 25.503], [1.958, 5.933, 25.495], [7.961, 7.833, 25.51], [5.959, 5.933, 25.496], [3.959, 7.831, 25.515], [1.958, 9.737, 25.512], [7.961, 0.229, 25.498], [5.96, 9.737, 25.512], [3.959, 0.223, 25.474], [1.957, 2.141, 25.492], [5.961, 2.141, 25.492], [7.96, 2.145, 26.889], [3.958, 2.139, 26.827], [1.959, 4.05, 26.884], [7.961, 5.936, 26.86], [5.957, 4.049, 26.884], [3.958, 5.929, 26.866], [1.959, 7.821, 26.889], [7.961, 9.739, 26.881], [5.959, 7.821, 26.889], [3.959, 9.744, 26.882], [1.964, 0.236, 26.815], [5.954, 0.236, 26.815]]}, "structure_relaxed_in_r2scan": {"lattice_angstrom": [[8.004, 0.0, 0.0], [0.0, 11.427, 0.0], [1.943, 3.951, 46.291]], "species": ["Si", "Si", "Si", "Si", "Si", "Si", "Si", "Si", "Si", "Si", "Si", "Si", "Fe", "Fe", "Fe", "Fe", "Fe", "Fe", "Fe", "Fe", "Fe", "Fe", "Fe", "Fe", "P", "P", "P", "P", "P", "Ga", "Ga", "Ga", "Ga", "In", "In", "In", "P", "P", "In", "P", "P", "P", "P", "Ga", "Ga", "P", "P", "Ga", "Ga", "In", "In", "In", "In", "P", "P", "P", "P", "Ga", "P", "Ga", "P", "Ga", "P", "Ga", "P", "P", "In", "P", "In", "P", "In", "P", "In", "Ga", "P", "Ga", "P", "Ga", "P", "Ga", "P", "P", "In", "P", "In", "P", "In", "P", "In", "Ga", "P", "Ga", "P", "Ga", "P", "Ga", "P", "P", "In", "P", "In", "P", "In", "P", "In", "Ga", "P", "Ga", "P", "Ga", "P", "Ga", "P", "P", "P", "P", "In", "In", "P", "In", "In", "Ga", "Ga", "P", "P", "Ga", "Ga", "P", "P", "P", "In", "In", "P", "P", "P", "In", "In", "Ga", "Ga", "Ga", "P", "P", "P", "P", "P", "Fe", "Fe", "Fe", "Fe", "Fe", "Fe", "Fe", "Fe", "Fe", "Fe", "Fe", "Fe", "Si", "Si", "Si", "Si", "Si", "Si", "Si", "Si", "Si", "Si", "Si", "Si", "Si", "Si", "Si", "Si", "Si", "Si", "Si", "Si", "Si", "Si", "Si", "Si", "Fe", "Fe", "Fe", "Fe", "Fe", "Fe", "Fe", "Fe", "Fe", "Fe", "Fe", "Fe", "Si", "Si", "Si", "Si", "Si", "Si", "Si", "Si", "Si", "Si", "Si", "Si", "Si", "Si", "Si", "Si", "Si", "Si", "Si", "Si", "Si", "Si", "Si", "Si", "Fe", "Fe", "Fe", "Fe", "Fe", "Fe", "Fe", "Fe", "Fe", "Fe", "Fe", "Fe", "Si", "Si", "Si", "Si", "Si", "Si", "Si", "Si", "Si", "Si", "Si", "Si"], "cartesian_positions_angstrom": [[0.046, 7.729, -17.1], [3.989, 7.73, -17.1], [2.016, 9.594, -17.066], [6.017, 1.993, -17.011], [2.015, 1.99, -17.003], [6.018, 5.805, -16.979], [2.017, 5.775, -16.985], [4.023, 3.842, -16.973], [8.012, 3.839, -16.974], [8.016, 11.531, -16.965], [4.019, 11.53, -16.965], [6.017, 9.636, -16.951], [4.016, 5.873, -15.869], [8.02, 5.871, -15.871], [3.925, 9.545, -15.764], [0.106, 9.545, -15.766], [6.02, 7.742, -15.748], [6.018, 3.832, -15.707], [2.014, 3.834, -15.713], [6.017, 11.57, -15.712], [2.015, 7.745, -15.691], [2.015, 11.516, -15.659], [4.005, 1.959, -15.578], [8.028, 1.958, -15.577], [2.015, 9.59, -14.493], [4.154, 7.594, -14.485], [7.889, 7.592, -14.489], [2.014, 1.995, -14.368], [6.016, 2.025, -14.357], [3.991, 4.352, -14.151], [0.039, 4.352, -14.151], [7.806, 11.27, -14.076], [4.225, 11.27, -14.075], [6.005, 8.466, -12.43], [2.009, 8.995, -11.979], [2.012, 2.592, -11.862], [7.844, 10.314, -11.899], [4.175, 10.318, -11.896], [6.014, 2.632, -11.847], [4.001, 4.146, -11.83], [0.023, 4.146, -11.83], [2.008, 7.09, -10.227], [6.009, 7.052, -10.221], [4.008, 5.756, -10.091], [8.011, 5.757, -10.092], [2.006, 1.165, -9.84], [6.01, 1.283, -9.773], [7.954, 11.4, -9.824], [4.063, 11.402, -9.822], [6.007, 8.483, -8.084], [2.005, 8.488, -8.069], [2.004, 2.896, -7.994], [6.007, 2.975, -7.933], [3.983, 4.483, -8.034], [0.025, 4.484, -8.034], [8.003, 10.022, -7.93], [4.011, 10.022, -7.93], [8.004, 0.0, -6.003], [6.003, 7.021, -6.003], [8.004, 5.714, -6.003], [6.003, 1.308, -6.003], [4.002, 0.0, -6.003], [2.001, 7.021, -6.003], [4.002, 5.714, -6.003], [2.001, 1.308, -6.003], [8.004, 10.119, -4.002], [6.003, 8.57, -4.002], [8.004, 4.406, -4.002], [6.003, 2.857, -4.002], [4.002, 10.119, -4.002], [2.001, 8.57, -4.002], [4.002, 4.406, -4.002], [2.001, 2.857, -4.002], [8.004, 0.0, -2.001], [6.003, 7.021, -2.001], [8.004, 5.714, -2.001], [6.003, 1.308, -2.001], [4.002, 0.0, -2.001], [2.001, 7.021, -2.001], [4.002, 5.714, -2.001], [2.001, 1.308, -2.001], [8.004, 10.119, 0.0], [6.003, 8.57, 0.0], [8.004, 4.406, 0.0], [6.003, 2.857, 0.0], [4.002, 10.119, 0.0], [2.001, 8.57, 0.0], [4.002, 4.406, 0.0], [2.001, 2.857, 0.0], [8.004, 0.0, 2.001], [6.003, 7.021, 2.001], [8.004, 5.714, 2.001], [6.003, 1.308, 2.001], [4.002, 0.0, 2.001], [2.001, 7.021, 2.001], [4.002, 5.714, 2.001], [2.001, 1.308, 2.001], [8.004, 10.119, 4.002], [6.003, 8.57, 4.002], [8.004, 4.406, 4.002], [6.003, 2.857, 4.002], [4.002, 10.119, 4.002], [2.001, 8.57, 4.002], [4.002, 4.406, 4.002], [2.001, 2.857, 4.002], [8.004, 0.0, 6.003], [6.003, 7.021, 6.003], [8.004, 5.714, 6.003], [6.003, 1.308, 6.003], [4.002, 0.0, 6.003], [2.001, 7.021, 6.003], [4.002, 5.714, 6.003], [2.001, 1.308, 6.003], [3.994, 4.29, 7.9], [7.996, 4.296, 7.912], [7.998, 10.198, 8.013], [2.001, 8.652, 7.95], [5.992, 8.652, 7.951], [3.996, 10.209, 8.071], [5.992, 2.768, 8.083], [1.995, 2.768, 8.084], [3.992, 5.621, 9.813], [-0.01, 5.647, 9.817], [2.003, 6.893, 9.756], [5.98, 6.893, 9.756], [7.988, 11.531, 10.024], [3.986, 11.528, 10.126], [5.99, 1.398, 10.254], [1.982, 1.399, 10.255], [7.975, 9.861, 11.659], [1.984, 8.368, 11.715], [5.96, 8.369, 11.714], [-0.015, 4.58, 11.894], [3.986, 4.569, 11.901], [3.972, 9.897, 11.925], [5.992, 2.975, 12.398], [1.978, 2.973, 12.401], [7.966, 10.138, 13.945], [3.964, 5.696, 13.967], [7.966, 5.683, 13.971], [3.964, 9.977, 14.18], [1.883, 7.757, 14.174], [6.042, 7.757, 14.174], [7.961, 2.084, 14.34], [3.96, 2.093, 14.334], [3.962, 7.902, 15.25], [1.965, 2.133, 15.432], [5.956, 2.133, 15.432], [7.964, 7.847, 15.425], [2.02, 9.674, 15.439], [5.904, 9.674, 15.44], [5.953, 6.009, 15.525], [1.972, 6.009, 15.525], [3.96, 0.222, 15.56], [7.962, 0.272, 15.613], [7.961, 3.982, 15.607], [3.96, 3.972, 15.605], [1.957, 0.24, 16.719], [5.963, 0.24, 16.719], [1.96, 4.01, 16.723], [5.958, 4.01, 16.723], [7.962, 9.725, 16.751], [3.962, 5.975, 16.758], [7.964, 5.967, 16.777], [1.972, 7.859, 16.799], [5.95, 7.859, 16.799], [3.96, 9.691, 16.801], [3.957, 2.108, 16.841], [7.959, 2.134, 16.853], [7.96, 2.132, 19.164], [3.958, 2.128, 19.157], [1.958, 4.038, 19.096], [7.961, 5.95, 19.122], [5.96, 4.037, 19.096], [3.959, 5.955, 19.114], [1.96, 7.846, 19.137], [7.96, 9.74, 19.11], [5.956, 7.846, 19.137], [3.958, 9.739, 19.136], [1.961, 0.219, 19.095], [5.956, 0.219, 19.095], [7.961, 4.039, 20.494], [3.958, 4.039, 20.488], [1.957, 5.941, 20.49], [7.96, 7.846, 20.513], [5.96, 5.941, 20.49], [3.958, 7.845, 20.517], [1.957, 9.747, 20.494], [7.96, 0.219, 20.489], [5.959, 9.747, 20.494], [3.958, 0.222, 20.497], [1.957, 2.13, 20.501], [5.96, 2.13, 20.501], [7.96, 2.13, 21.856], [3.958, 2.134, 21.852], [1.957, 4.038, 21.85], [7.96, 5.937, 21.857], [5.959, 4.038, 21.85], [3.958, 5.935, 21.854], [1.955, 7.843, 21.86], [7.96, 9.752, 21.858], [5.961, 7.843, 21.86], [3.958, 9.75, 21.86], [1.954, 0.224, 21.848], [5.962, 0.224, 21.848], [7.96, 2.136, 24.195], [3.958, 2.14, 24.185], [1.954, 4.042, 24.19], [7.96, 5.937, 24.197], [5.962, 4.042, 24.19], [3.958, 5.942, 24.194], [1.956, 7.841, 24.199], [7.96, 9.747, 24.199], [5.96, 7.841, 24.199], [3.958, 9.74, 24.196], [1.954, 0.222, 24.186], [5.963, 0.222, 24.186], [7.96, 4.037, 25.564], [3.958, 4.042, 25.55], [1.956, 5.937, 25.55], [7.96, 7.839, 25.559], [5.96, 5.937, 25.551], [3.958, 7.839, 25.556], [1.955, 9.742, 25.559], [7.96, 0.23, 25.553], [5.961, 9.742, 25.559], [3.958, 0.225, 25.528], [1.957, 2.141, 25.542], [5.959, 2.141, 25.542], [7.96, 2.142, 26.955], [3.958, 2.137, 26.894], [1.961, 4.041, 26.95], [7.96, 5.939, 26.93], [5.955, 4.041, 26.95], [3.958, 5.935, 26.932], [1.956, 7.83, 26.95], [7.96, 9.741, 26.949], [5.959, 7.83, 26.95], [3.958, 9.742, 26.943], [1.96, 0.234, 26.879], [5.956, 0.234, 26.879]]}}], "notes_on_the_results": {"notes": ["in cells 1, 2 and 3 the two interfaces together are rich in the semiconductor's anions, as the search could choose among a face's endings and add atoms; a real contact with fewer to draw on could have another barrier", "the search could add or remove atoms at the chemical potentials given, as if from a reservoir, and the interface energy includes what that gained; had the two crystals been their only source, with pure elements left over or the alloy's proportions shifted, the same cells would give 2.06 J/m², or less if those elements reacted in turn"]}, "run_times": ["structure search with the learned potential PET-MAD, 5 runs (97 to 241 atoms): 433 to 1,283 s each on 16 vCPUs (AMD EPYC).", "r²SCAN relaxation in our DFT code, 4 runs (97 to 241 atoms): 56 to 488 s each on 16 vCPUs (AMD EPYC, Intel Xeon).", "r²SCAN single point in our DFT code (97 atoms): 279 s on 16 vCPUs (AMD EPYC).", "r²SCAN single point in our DFT code, 2 runs (115 to 182 atoms): 134 to 250 s each on 16 vCPUs (AMD EPYC).", "r²SCAN single point in our DFT code (241 atoms): 182 s on 60 vCPUs (Intel Xeon)."]}